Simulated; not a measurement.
{"formula": "Y2ZnInAl", "space_group": "P2_1/m", "property": "electric field gradients and quadrupole couplings", "method": {"name": "r²SCAN", "program": "dft", "known_error": "In our tests on 74 crystals, none a known magnet or with a U, 83 quadrupole couplings lay typically 10% from the measured ones, but small ones can be far off, and in four salts with nearly degenerate d orbitals Fe's Mössbauer splittings were mostly 1.6 to 3 times too large."}, "notes": ["The gradients are for atoms at rest. Vzz is the tensor's principal value of largest size. A coupling is the size of eQVzz/h, for the isotope's tabulated quadrupole moment Q (Stone, IAEA, INDC(NDS)-0833, 2021). A site's number counts its element's sites in the structure's order.", "Spin–orbit coupling is left out, which can move the gradients at and beside In. In our tests it moved some heavy elements' by next to nothing, and Bi's in Bi₂Se₃ by over half.", "The gradients are those of the magnetic state, whose order, uneven filling of the orbitals or slight distortion can give a site a gradient or an asymmetry that the structure's symmetry forbids. Where it makes a site's atoms differ, the largest is given. An NQR line leaves out the hyperfine field of that order, which would split it."], "caution": "Some of these results are doubtful; see the notes after them.", "values": {"sites": {"Y1": {"Vzz_1e21_V_per_m2": -1.2, "asymmetry": 0.44}, "Y2": {"Vzz_1e21_V_per_m2": 4.92, "asymmetry": 0.52}, "Zn": {"Vzz_1e21_V_per_m2": 3.43, "asymmetry": 0.49, "isotope": "67Zn", "quadrupole_coupling_size_MHz": 10.1, "highest_NQR_line_MHz": 2.91}, "In": {"Vzz_1e21_V_per_m2": 8.18, "asymmetry": 0.3, "isotope": "115In", "quadrupole_coupling_size_MHz": 153, "highest_NQR_line_MHz": 25.3}, "Al": {"Vzz_1e21_V_per_m2": -1.33, "asymmetry": 0.44, "Vzz_axis": "at 33° to its shortest bond (to Zn)", "isotope": "27Al", "quadrupole_coupling_size_MHz": 4.72, "highest_NQR_line_MHz": 1.37}}}, "structure": {"cell": {"a": 7.509, "b": 4.396, "c": 7.55, "beta": 109.17}, "sites": [["Y", "2e", 0.0542, 0.25, 0.2012], ["Y", "2e", 0.6306, 0.25, 0.3779], ["Zn", "2e", 0.0696, 0.25, 0.586], ["In", "2e", 0.6603, 0.25, 0.8429], ["Al", "2e", 0.2986, 0.25, 0.9199]], "relaxed_in": "r²SCAN", "starting_structure": "a calculated one from the Alexandria database"}, "ground_state": {"method": "r²SCAN", "program": "dft", "energy_above_hull_meV_per_atom": 92, "magnetic_order": "ferromagnetic", "kind_of_order_is_decided_in_this_method": false}, "notes_on_the_results": {"notes": ["By Löwdin's projections, Al's p orbital along the axis of Vzz holds 0.90 electrons, and the two across it 0.78 each on average. These counts move charge from anions to cations, so they compare only between sites with like neighbours, and to about 0.03 electron. In our tests an imbalance of under 0.2 electron followed the gradient poorly.", "At Y1, Y2, Zn and In, a coarser mesh of k-points may change the gradient by up to a quarter, or by 0.04 × 10²¹ V/m² where it is small.", "The remaining notes are on the crystal's structure and ground state.", "The magnetic order is undecided, since a rougher run with opposed spins, which are slight within the atomic spheres, ended near or below parallel spins and wasn't followed up. DFT often gives a metal weak moments that the real one lacks, so this one's may not be real."]}, "run_times": {"this_property": ["r²SCAN single point with electric field gradients, 2 runs (10 atoms, spin-polarised): 65 s (864 k-points) and 4.6 min (1,760 k-points) on 16 vCPUs.", "r²SCAN single point (10 atoms, 384 k-points, spin-polarised): 2.7 min on 16 vCPUs (Intel Xeon).", "Together these used 2.2 vCPU-hours."]}}